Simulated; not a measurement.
{"formula": "Tl2TeBr", "space_group": "Cmcm", "property": "band gap", "method": {"name": "HSE06, without phonons or spin–orbit coupling, but for the values that name the coupling", "program": "dft", "known_error": "In our tests HSE06 closed several narrow gaps, of up to 0.3 eV, and an optical one of 0.75 eV. A zero can also be false where the real crystal has a lower symmetry."}, "notes": ["The calculation keeps the crystal's symmetry, so it could miss a gap that needs orbitals or charges to order, or atoms to pair."], "structure": {"cell": {"a": 8.628, "b": 10.637, "c": 5.735}, "sites": [["Tl", "8g", 0.2107, 0.1431, 0.25], ["Te", "4c", 0, 0.452, 0.25], ["Br", "4c", 0, 0.8694, 0.25]], "relaxed_in": "r²SCAN+rVV10", "starting_structure": "a calculated one from the Alexandria database"}, "values": {"band_gap_eV": 0.0, "band_gap_with_spin_orbit_eV": 0.0}, "ground_state": {"method": "r²SCAN+rVV10", "program": "dft", "energy_above_hull_meV_per_atom": 53, "band_gap_eV": 0.0, "band_gap_with_spin_orbit_eV": 0.0, "magnetic_order": "none"}, "notes_on_the_results": {"notes": ["The valence and conduction bands overlap, by at least 0.40 eV.", "When HSE06 is made self-consistent with spin–orbit coupling, any gap is still under 0.05 eV.", "The remaining notes are on the crystal's structure and ground state.", "The crystal's relaxation began in space group P2_1/m with 8 atoms in the primitive cell, and ended within 0.03 Å of the higher symmetry of space group Cmcm."]}, "run_times": {"this_property": ["HSE06 single point with band energies (8 atoms, 75 k-points, bands at 9 k-points): 12 s on 16 vCPUs (AMD EPYC).", "HSE06+SOC single point with band energies (8 atoms, 75 k-points, bands at 3 k-points): 53 s on 32 vCPUs (AMD EPYC).", "Together these used 31 vCPU-minutes."]}}